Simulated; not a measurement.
{"formula": "Na2ZrS3", "space_group": "C2/m", "property": "band gap", "method": {"name": "HSE06, without phonons or spin–orbit coupling, but for the values that name the coupling", "program": "dft", "known_error": "In our tests on 150 semiconductors to which it gave 1 to 4 eV, HSE06 missed the measured gap by 0.3 eV on average, and was up to about 1 eV too narrow in ionic ones."}, "notes": ["Coordinates of k are in the reciprocal axes of the conventional cell."], "structure": {"cell": {"a": 6.661, "b": 11.546, "c": 6.934, "beta": 108.94}, "sites": [["Na", "2a", 0, 0, 0], ["Na", "2d", 0, 0.5, 0.5], ["Na", "4g", 0, 0.3419, 0], ["Zr", "4h", 0, 0.1682, 0.5], ["S", "4i", 0.214, 0, 0.7224], ["S", "8j", 0.2442, 0.1807, 0.2771]], "relaxed_in": "r²SCAN", "starting_structure": "a calculated one from the Materials Project"}, "values": {"band_gap_eV": 2.71, "gap_type": "indirect", "valence_top_at": "Γ", "conduction_bottom_at": "zone-boundary point k = (0, 1, 0)", "least_direct_gap_eV": 2.86, "least_direct_gap_at": "zone-boundary point k = (0, 1, 0)", "band_gap_with_spin_orbit_eV": 2.68}, "ground_state": {"method": "r²SCAN", "program": "dft", "energy_above_hull_meV_per_atom": 0, "band_gap_eV": 2.17, "magnetic_order": "none"}, "notes_on_the_results": {"notes": ["The gap with spin–orbit coupling is HSE06's, less the 0.03 eV that the coupling takes from the gap in r²SCAN on this structure."]}, "run_times": {"this_property": ["HSE06 single point with band energies (12 atoms, 36 k-points, bands at 4 k-points): 9 s on 16 vCPUs (AMD EPYC).", "r²SCAN+SOC single point with band energies (12 atoms, 36 k-points, with a search for the band edges over many further k-points): 19 s on 16 vCPUs (Intel Xeon).", "Together these used 7.5 vCPU-minutes.", "Of these, the runs added for a study of the band edges with spin–orbit coupling (methods run: r²SCAN+SOC) used 5.1 vCPU-minutes.", "A calculation may also rest on runs that weren't added for it."]}}